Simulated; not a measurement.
{"formula": "CrVW2O8", "space_group": "Cmmm", "property": "phonon spectrum", "method": {"name": "harmonic phonons by finite displacements in r²SCAN+U", "program": "Our DFT code for the forces and phonopy 4.13 for the interpolation, with our own scripts for the force constants and sums", "known_error": "In our tests of r²SCAN, 11 of 136 crystals with a measured structure had an imaginary mode, and in 7 crystals whose lowest mode was at 20i to 73i cm⁻¹, VASP's lay within 9 cm⁻¹ of it."}, "notes": ["The force constants are from frozen waves at 6 distinct wavevectors, on a superlattice that is at least 9 Å across.", "The LO–TO splitting is from Born charges and ε∞ found by perturbation theory in our DFT code with PBEsol+U, on the crystal as relaxed in PBEsol+U, with a U of 2.8 eV on Cr, 2.4 eV on V and 6.2 eV on W, so the longitudinal modes and the highest frequency are less sure than the rest.", "The zone's boundary is listed only where a wave doubles the cell.", "The dispersion's lines are in the reciprocal axes of the conventional cell, and run from Γ up to the wave that doubles the primitive cell. A point with * is interpolated, which is least sure for the lowest branches, and can make a real mode imaginary. At ζ = 0 the longitudinal modes have their shift for that direction. On a superlattice under 10 Å across, a low mode with * can be off by half or more, as one was in our test of HfVGe.", "A negative frequency is an imaginary one.", "Wavevectors q are in the reciprocal axes of the conventional cell.", "The values leave out spin–orbit coupling.", "The remaining notes are on the crystal's structure and ground state.", "The gap in r²SCAN+U may be too narrow, but a U on Mo or W can also open a gap in a crystal that is really a metal.", "The magnetic orders were compared without spin–orbit coupling, which is strong on W, and can change which is lowest.", "r²SCAN+U can choose the wrong magnetic order, or give one to a crystal that really has none."], "caution": "Some of these results are doubtful; see the notes after them.", "values": {"has_imaginary_modes": true, "most_imaginary_frequency_cm-1": -443, "most_imaginary_at": "q = (0, 0, 1/2)", "highest_frequency_cm-1": 825, "optical_frequencies_at_gamma_cm-1": [-313, 120, 124, 165, 174, 194, 252, 278, 290, 293, 300, 301, 309, 335, 341, 360, 373, 376, 417, 451, 480, 482, 487, 537, 547, 558, 577, 591, 627, 652, 689, 771, 818], "frequencies_at_zone_boundary_cm-1": {"q = (0, 0, 1/2)": [-443, 98, 99, 99, 100, 193, 200, 220, 225, 240, 272, 273, 274, 278, 300, 311, 335, 365, 385, 396, 406, 425, 442, 478, 482, 489, 498, 564, 594, 611, 642, 665, 681, 683, 799, 804], "q = (1, 0, 1/2)": [-220, 101, 104, 112, 128, 200, 207, 215, 240, 241, 271, 276, 280, 287, 288, 315, 321, 342, 388, 407, 411, 425, 442, 448, 458, 493, 509, 548, 550, 557, 605, 619, 719, 722, 808, 811], "q = (1, 0, 0)": [-71, 59, 67, 90, 120, 171, 184, 213, 242, 243, 251, 268, 281, 292, 293, 305, 314, 333, 355, 390, 408, 427, 428, 483, 499, 519, 521, 542, 561, 563, 586, 597, 693, 741, 788, 824], "q = (1/2, 1/2, 0)": [61, 121, 135, 144, 168, 171, 194, 196, 205, 227, 267, 279, 291, 297, 299, 314, 339, 349, 368, 370, 398, 433, 442, 499, 506, 514, 538, 590, 596, 617, 621, 637, 653, 748, 786, 804], "q = (1/2, 1/2, 1/2)": [135, 135, 146, 148, 156, 168, 220, 229, 252, 255, 263, 290, 297, 300, 300, 301, 325, 331, 332, 336, 400, 410, 474, 488, 502, 541, 544, 555, 596, 614, 622, 632, 723, 726, 777, 787]}, "dispersion_cm-1": {"(ζ, 0, 0)": {"ζ = 0": [-313, 0, 0, 0, 120, 124, 165, 174, 235, 278, 290, 293, 293, 300, 309, 335, 338, 343, 360, 373, 376, 417, 454, 480, 482, 487, 547, 558, 577, 591, 627, 652, 689, 756, 771, 818], "ζ = 1/2*": [52, 86, 124, 130, 158, 163, 207, 211, 216, 272, 278, 287, 289, 294, 300, 308, 313, 345, 372, 379, 388, 432, 442, 501, 510, 516, 549, 566, 577, 600, 622, 626, 694, 760, 782, 813], "ζ = 1": [-71, 59, 67, 90, 120, 171, 184, 213, 242, 243, 251, 268, 281, 292, 293, 305, 314, 333, 355, 390, 408, 427, 428, 483, 499, 519, 521, 542, 561, 563, 586, 597, 693, 741, 788, 824]}, "(0, ζ, 0)": {"ζ = 0": [-313, 0, 0, 0, 120, 124, 165, 174, 194, 252, 282, 290, 293, 300, 301, 309, 335, 341, 360, 376, 415, 417, 451, 480, 482, 487, 537, 547, 577, 581, 627, 652, 689, 729, 771, 818], "ζ = 1/2*": [-218, 43, 66, 123, 148, 156, 186, 196, 201, 226, 233, 238, 285, 287, 314, 325, 334, 352, 355, 374, 411, 415, 449, 468, 492, 518, 524, 527, 589, 600, 605, 634, 650, 745, 773, 823], "ζ = 1": [-71, 59, 67, 90, 120, 171, 184, 213, 242, 243, 251, 268, 281, 292, 293, 305, 314, 333, 355, 390, 408, 427, 428, 483, 499, 519, 521, 542, 561, 563, 586, 597, 693, 741, 788, 824]}, "(0, 0, ζ)": {"ζ = 0": [-313, 0, 0, 0, 124, 165, 174, 178, 194, 252, 278, 290, 293, 300, 301, 309, 335, 341, 365, 373, 417, 451, 472, 480, 482, 487, 537, 558, 577, 591, 627, 652, 680, 689, 772, 818], "ζ = 1/4*": [-392, 51, 64, 104, 122, 140, 182, 210, 227, 264, 269, 271, 273, 284, 324, 331, 339, 352, 360, 370, 411, 444, 465, 474, 479, 482, 530, 553, 585, 605, 638, 655, 681, 685, 783, 814], "ζ = 1/2": [-443, 98, 99, 99, 100, 193, 200, 220, 225, 240, 272, 273, 274, 278, 300, 311, 335, 365, 385, 396, 406, 425, 442, 478, 482, 489, 498, 564, 594, 611, 642, 665, 681, 683, 799, 804]}}, "density_of_states": {"bin_width_cm-1": 50, "percent_of_modes": [0, 3, 9, 5, 9, 11, 12, 6, 7, 5, 7, 7, 5, 3, 2, 4, 2], "percent_imaginary": 1.5}, "mean_frequency_cm-1": null, "zero_point_energy_meV_per_atom": null, "vibrational_entropy_J_per_K_mol_atoms": null, "isochoric_heat_capacity_J_per_K_mol_atoms": null}, "structure": {"cell": {"a": 6.386, "b": 6.486, "c": 6.259}, "sites": [["Cr", "2a", 0, 0, 0], ["V", "2d", 0, 0, 0.5], ["W", "4l", 0, 0.5, 0.2485], ["O", "4i", 0, 0.3052, 0], ["O", "4j", 0, 0.3051, 0.5], ["O", "8o", 0.2013, 0, 0.2466]], "relaxed_in": "r²SCAN+U (U = 1 eV on Cr, 1 eV on V and 3 eV on W)", "starting_structure": "a calculated one, made by putting other elements into a structure from the Materials Project or the Crystallography Open Database and relaxing it with the learned potential PET-OMat"}, "ground_state": {"method": "r²SCAN+U", "program": "our DFT code", "energy_above_hull_meV_per_atom": 0, "magnetic_order": "ferromagnetic"}, "notes_on_the_results": {"notes": ["There are imaginary modes at 4 of the 6 wavevectors that were calculated. The lowest calculated mode is 443i cm⁻¹ at q = (0, 0, 1/2). It has 92% of its kinetic energy on O. O moves furthest. So the crystal, as calculated, would distort at 0 K.", "The optical frequencies at Γ are without the shift of the longitudinal modes, which takes none above the highest.", "The sums over the modes don't count as values, since they need every mode to be real. With every imaginary mode, which is 1.5% of all, taken as a real one of the same size, the sums over the zone give a mean frequency of 392 cm⁻¹, a zero-point energy of 72.9 meV per atom, and at 298 K an entropy of 16.8 and a heat capacity of 18.3 J/(K·mol of atoms).", "In a magnet with a gap, an imaginary mode of over half the spectrum's highest frequency may mean that the electrons' calculated state is itself unstable, or nearly so, to another order of charges or orbitals. Its size may then be far off, and it needn't show that the real crystal distorts.", "The forces are those of its calculated ferromagnetic order at 0 K.", "The remaining notes are on the crystal's structure and ground state.", "The gap depends on the magnetic order: on the k-points of the final runs in r²SCAN+U, an order with opposed spins at +6.0 meV per Cr or V or W atom has a gap about 0.4 eV wider than the given order's.", "A U works against bonds between atoms of Mo or W, and favours moments in their place. In this crystal, atoms of Mo or W have moments, and their polyhedra share edges or faces. Not all such neighbours really bond. But if these do, their moments, their couplings and the gap may be false, and a form with shorter bonds may be more stable. An oxide may also seem much more stable than it is: of 36 with such moments, the U lowered the energy above the hull in 28, and by over 100 meV per atom in 11."]}, "run_times": {"this_property": ["Our DFT code, r²SCAN+U single point, 57 runs (spin-polarised): from 12 s (12 atoms, 512 k-points) to 3.4 min (24 atoms, 256 k-points) on 16 vCPUs (AMD EPYC), summing to 2.1 h.", "Our DFT code, PBEsol+U single point, 6 runs (12 atoms, spin-polarised): from 5 s (36 k-points, light settings) to 18 s (288 k-points) on 4 vCPUs (AMD EPYC), summing to 65 s.", "Our DFT code, PBEsol+U search for the lowest filling of the orbitals, 2 runs (12 atoms, 32 k-points, spin-polarised, light settings): 5 to 46 s each on 4 vCPUs (AMD EPYC).", "Our DFT code, PBEsol+U relaxation (12 atoms, 150 k-points, spin-polarised, 5 steps): 10 s on 16 vCPUs (AMD EPYC).", "Our DFT code, PBEsol+U single point with band energies (12 atoms, 300 k-points, bands at 156 k-points, spin-polarised): 15 s on 16 vCPUs (AMD EPYC).", "Our DFT code, PBEsol+U single point with band energies, 2 runs (12 atoms, 300 k-points, spin-polarised): 16 s (bands at 11 k-points) and 17 s (bands at 10 k-points) on 4 vCPUs (AMD EPYC).", "Our DFT code, PBEsol+U DFPT permittivity and Born charges with their ground state (12 atoms, 300 k-points, further k-points of its own for the field's response, spin-polarised): 1.8 min on 16 vCPUs (AMD EPYC).", "phonopy, phonon spectrum and thermal properties from given force constants (12 atoms): 2 s on 4 vCPUs (AMD EPYC).", "phonopy, phonon density of states from given force constants (12 atoms): 2 s on 4 vCPUs (AMD EPYC).", "phonopy, phonon dispersion from given force constants (12 atoms): 2 s on 4 vCPUs (AMD EPYC).", "Together these used 34 vCPU-hours."]}}